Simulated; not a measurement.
{"formula": "NbPd12Au3", "space_group": "P4/mmm", "property": "Mössbauer parameters", "of": {"nucleus": "197Au"}, "method": {"name": "r²SCAN", "program": "dft", "known_error": "Those of linear gold(I) were 11 to 38% too small, and those of square-planar gold(III) up to 1.9 mm/s off, most of all where the measured one is near zero. These runs use the DFT code's usual PAW data, as the ground state did."}, "notes": ["The hyperfine field rests on the calculated magnetic order, leaves out its orbital and dipolar parts, which can be as large, and isn't given as a value. It has hardly been tested at this nucleus, and may be several times off.", "Spin–orbit coupling is left out, which can move the gradients at and beside Au. In our tests it moved some heavy elements' by next to nothing, and Bi's in Bi₂Se₃ by over half.", "The gradients are those of the magnetic state, whose order, uneven filling of the orbitals or slight distortion can give a site a gradient or an asymmetry that the structure's symmetry forbids."], "caution": "The crystal's structure or ground state is in some doubt; see the notes after the results.", "values": {"sites": {"Au1": {"isomer_shift_mm_per_s": null, "quadrupole_splitting_mm_per_s": 0.04, "Vzz_1e21_V_per_m2": 0.38, "asymmetry": 0, "Vzz_axis": "along c", "contact_hyperfine_field_T": null}, "Au2": {"isomer_shift_mm_per_s": null, "quadrupole_splitting_mm_per_s": 0.27, "Vzz_1e21_V_per_m2": 2.58, "asymmetry": 0, "Vzz_axis": "along c", "contact_hyperfine_field_T": null}}}, "structure": {"cell": {"a": 3.956, "c": 15.829}, "sites": [["Nb", "1a", 0, 0, 0], ["Pd", "1c", 0.5, 0.5, 0], ["Pd", "1d", 0.5, 0.5, 0.5], ["Pd", "2h", 0.5, 0.5, 0.2476], ["Pd", "4i", 0, 0.5, 0.1191], ["Pd", "4i", 0, 0.5, 0.375], ["Au", "1b", 0, 0, 0.5], ["Au", "2g", 0, 0, 0.2492]], "relaxed_in": "r²SCAN", "starting_structure": "a calculated one from the Alexandria database"}, "ground_state": {"method": "r²SCAN", "program": "dft", "energy_above_hull_meV_per_atom": 22, "magnetic_order": "ferromagnetic", "kind_of_order_is_decided_in_this_method": false}, "notes_on_the_results": {"notes": ["The parameters are for atoms at rest. Velocities are for the γ ray of 77.3 keV. The splitting has the sign of eQVzz, for the ground level's tabulated quadrupole moment Q of +547 mb (Stone, IAEA, INDC(NDS)-0833, 2021). A site's number counts its element's sites in the structure's order.", "At Au1 the isomer shift comes out as +0.97 mm/s.", "At Au1 the calculation gives a contact hyperfine field of −5.4 T, counted as positive along the crystal's net spin moment.", "At Au2 the isomer shift comes out as +1.35 mm/s.", "At Au2 the calculation gives a contact hyperfine field of +0.1 T, counted as positive along the crystal's net spin moment.", "By Löwdin's projections in the DFT code, Au1's d orbitals hold 9.70 electrons, and dxy + dx²−y² − (dxz + dyz)/2 − dz² is 0.00, with z along the axis of Vzz; Au2's d orbitals hold 9.72 electrons, and dxy + dx²−y² − (dxz + dyz)/2 − dz² is 0.00, with z along the axis of Vzz. These counts move charge from anions to cations, so they compare only between sites with like neighbours, and to about 0.03 electron. A positive imbalance makes Vzz more positive, but uneven p orbitals, which aren't counted, often outweigh it.", "The isomer shift is against a source in Pt, from the density at the nucleus by a straight line that is fitted to the measured shifts of 12 sites. It misses those by nearly a fifth of their range, so the shift isn't given as a value.", "The remaining notes are on the crystal's structure and ground state.", "The magnetic order is undecided, since the lowest states are too close to rank with confidence. DFT often gives a metal weak moments that the real one lacks, so this one's may not be real."]}, "run_times": {"this_property": ["r²SCAN single point with electric field gradients (16 atoms, 768 k-points, spin-polarised): 3.1 min on 16 vCPUs (Intel Xeon).", "r²SCAN single point with electric field gradients on a coarser k-mesh as a check (16 atoms, 392 k-points, spin-polarised): 2.6 min on 4 vCPUs (Intel Xeon).", "r²SCAN single point (16 atoms, 1,152 k-points, spin-polarised): 96 s on 16 vCPUs (AMD EPYC).", "Together these used 86 vCPU-minutes."]}}